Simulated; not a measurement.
{"title": "A matched pair for the selective deposition of HfO₂: HfCl₄, with aniline as the inhibitor, on W₂N(001) and on SiO₂", "precursor": "HfCl₄ [hafnium tetrachloride]", "inhibitor": "aniline", "series": ["Selective deposition: HfCl₄ [hafnium tetrachloride], after aniline, on two surfaces. The first is each member in turn, and the second is amorphous SiO₂ with 4.1 OH per nm²"], "method": "Plane-wave PAW DFT, on periodic slabs. Learned potentials quenched any glass and proposed the poses and paths, and r²SCAN+rVV10 refined the lowest, so it gives the structures, bond lengths and charges. The other functionals' energies are single points on those structures, with hybrids only where the slab has a gap. A lower pose or path may exist, and only a few sorts of first reaction were searched. On a layer those were up to three sorts at what is left of the surface, and one attack on the inhibitor.", "known_errors": "Such calculations failed our test of whether they predict a measured selectivity. A kinetic rule, which we fixed beforehand, turned their energies into a call of growth on one surface, on the other, or with no selectivity. It was right for 22 of 50 published cases (44%), where always saying “no selectivity” is right for 25. Of the 25 selective cases it got 6 and had 3 backwards, and it called 9 of the other 25 selective. Where all the functionals agreed it was right for 19 of 38. On 24 further cases it got 11, as does that same guess. This tests the slabs, the energies and that rule together, and says nothing of any one energy's accuracy. The simpler comparisons of rates that are given here weren't tested themselves, and neither they nor the methods' agreement should be read as a forecast of whether or where a film grows. Each surface is one small, ideal patch, which is taken to stay as it is. A rate is that of the most reactive site that was found, however scarce, so a face with few such sites can seem as reactive as one with many. Steps, grain boundaries, dirt, later reactions, the precursor's decomposition in the gas and the growth of nuclei are left out, so a ratio of first steps' rates isn't a film's selectivity. This method's transition states missed our check against measurements: r²SCAN+rVV10 put 18 of 19, mostly of small molecules on silicon and metals, lower against the gas than experiments do, and was off by 0.38 eV on average (76% of their mean size, or 3.7 decades in a rate at 250 °C), and rev-vdW-DF2 by 0.30 eV (59%). A second check judged r²SCAN+rVV10's mean errors by pass marks that we fixed beforehand. Its measurements are mostly of small molecules, and its desorptions mostly of weakly bound ones, near 200 K. The 55 free-energy barriers to desorption from metals were 22% off, mostly too high, which passes, but is no better than guessing one value for all (rev-vdW-DF2 was 30% off, mostly too low, and misses). Without Au and Ag r²SCAN+rVV10's error is 32%, which would miss. The 31 on bare oxides and graphite were 18% off, which passes (rev-vdW-DF2 was 29% off, and misses). The 20 prefactors of desorption were 1.5 decades off, mostly too high, which only just passes, but is no better than guessing one value for all. The 16 free-energy barriers to a first reaction on metals were 26% off, mostly too low, which misses (rev-vdW-DF2 was 26% off, mostly too low, and misses). The 14 free-energy barriers to a layer's decomposition on metals were 51% off, mostly too high, which misses, and is no better than guessing one value for all (rev-vdW-DF2 was 50% off, and misses). The worst was four times too high, in a perfect layer that left its fragments no free site, and 3 more layers gave no value. The 10 chances that a precursor reacts at a collision were 4.2 decades off, too high in 8, which misses, and is no better than guessing one value for all (rev-vdW-DF2 was 4.0 decades off, too high in 8, and misses). About half of those references are our estimates from the dose that saturates a face, whereas the calculation is for its best site. The 12 chances that H₂ or CH₄ reacts at a collision with a metal were 1.6 decades off, too high in 12, which passes (rev-vdW-DF2 was 1.0 decades off, too high in 10, and passes). The 43 full layers' densities were 27% off, which misses. On metals the outcome was right for 42 of 43 molecules that react on heating, and 18 of 27 that leave whole, which misses. Another 5 of its slowest cases hadn't ended. No rate was checked for a precursor of Mo, Ru or Hf, on a native oxide, or for any precursor on a layer. The W₂N(001) slab isn't in its lowest form. The values here count from the slab as it was prepared, unless they say otherwise. The SiO₂ slab isn't in its lowest form. The values here count from the slab as it was prepared, unless they say otherwise.", "definitions": "Energies are electronic ones, in eV, with no zero-point term. A binding energy, a top and a reaction energy count from the surface and the molecule apart, and are negative where they lie lower. A reaction's top is its highest saddle, or what stands in for one, and its products may lie higher still. Its barrier is that top above the whole molecule's bound state, as it's given. No barrier was searched between that state and the gas or a path's start, so the desorption barrier is taken as the binding's size. A reaction's values are those of the site where its path was followed, and its product may lie lower at another. A table of the fastest reaction's rates takes each method's own fastest at each temperature. But on a layer each reaction's way in from the gas was followed too, and gives the top where it's the harder step. A star marks what is bound to the surface, and ·H a molecule or ligand that has taken up a hydrogen.", "rates": {"about": "Rates are by transition-state theory, from each named method's energies on r²SCAN+rVV10's structures, with a value for each temperature. The spread is the range of the methods' logarithms. rev-vdW-DF2 and optB88-vdW are close kin, so their agreement shows little. Gases are ideal, with their translation, rigid rotation, symmetry number and spin. Calculated vibrations are r²SCAN+rVV10's harmonic ones, of the whole molecule and of the surface's light atoms that it engages. A small imaginary one counts as real, and any under 50 cm⁻¹ is raised to that. Vibrations from the clean face are r²SCAN+rVV10's harmonic ones for the same sort of state without the inhibitor, so they leave out any entropy that crowding takes. Estimated vibrations come from a rule of ours, which turns a gas's rigid motions into soft vibrations and is fitted to calculated ones, so their prefactors are only typical ones. On 919 calculated states, most of them outside that fit, it misses the free energy's thermal part by 12% on average (about 13-fold in a rate at 280 °C), and by far more with bulky ligands, so it's shifted to match a like calculated state where there is one. Every site is taken to cover 0.2 nm², to match the calculated one, to ignore its neighbours and to trap each molecule that strikes it while it's empty. Desorption follows from that by detailed balance. “At once” marks a constant over kT/h, about 10¹³ s⁻¹, where this theory fails and no spread is given. A reaction's rate is how fast an unreacted site is converted for good, if that were its only reaction. A product can fall back until its by-product leaves, or until a further step uses it up, which is assumed to take a second. Only the time that a site spends unreacted is counted, so a rate can exceed that step's. An H atom that splits off an arriving molecule on a metal is assumed not to return. The rate includes the wait for a molecule, so it can't exceed the collisions, and methods that all reach that limit may still differ on the barrier. Tunnelling, other conformers and a weakly bound molecule's free gliding are left out, so the spread isn't the whole error. These are single steps on an ideal face, and not rates of growth.", "celsius": [150, 250, 350], "pressures_Pa": {"precursor": 10, "inhibitor": 100}}, "surfaces": {"W₂N(001)": {"is": "bare tetragonal W₂N(001), of the β-Mo₂N type", "note": "This ordered crystal is a model of the cubic phase, whose N atoms are disordered.", "work_function_eV": {"r²SCAN+rVV10": 3.89}}, "SiO₂": {"is": "amorphous SiO₂ with 4.1 OH per nm²", "note": "This is one patch of 1.5 nm² of one glass, whose sites differ from each other and from other patches'. It has strained small rings, and hollows about 5 Å deep.", "slab's_band_edges_from_the_vacuum_eV": {"r²SCAN+rVV10": {"highest_filled": -8.15, "lowest_empty": -1.93}, "HSE06-D3(BJ)": {"highest_filled": -9.09, "lowest_empty": -1.75}}}}, "precursor_on_the_clean_surfaces": {"W₂N(001)": {"cell": "1.46 nm², 96 atoms before the gas, 3×3 k-points and 510 eV", "whole_molecule": {"held_by": "4 bonds between its Cl and the face's W", "shortest_distances_Å": {"its Cl to the face's W": 2.51}, "its_most_stretched_bond": "Hf–Cl, by 9%", "bader_charge_of_the_bound_molecule_e": -0.8, "binding_energy_eV": {"r²SCAN+rVV10": -4.76, "rev-vdW-DF2": -4.01, "optB88-vdW": -3.96, "spread": "0.80 eV (17%)"}, "vibrations": "calculated", "desorption": {"log10_prefactor_per_second_at_250_C": 18.7, "log10_rate_constant_per_second": {"r²SCAN+rVV10": [-36.7, -26.1, -18.9], "rev-vdW-DF2": [-27.7, -18.8, -12.8], "optB88-vdW": [-27.2, -18.4, -12.5], "spread": [9.5, 7.7, 6.4]}}}, "fastest_reaction_by_r²SCAN+rVV10_at_250_C": {"equation": "HfCl₄ → HfCl₃* + Cl*", "doubts": ["Some of these results are doubtful; see the notes after them."], "sort": "scission of its Hf–Cl bond", "lengths_at_its_top_Å": {"Hf–Cl, parting": 4.16}, "bader_charge_of_the_gas's_atoms_at_its_end_e": -0.94, "barrier_eV": {"r²SCAN+rVV10": 0.83, "rev-vdW-DF2": 0.83, "optB88-vdW": 0.81, "spread": "0.02 eV (2%)"}, "top_eV": {"r²SCAN+rVV10": -3.93, "rev-vdW-DF2": -3.17, "optB88-vdW": -3.15, "spread": "0.78 eV (20%)"}, "reaction_energy_eV": {"r²SCAN+rVV10": -4.01, "rev-vdW-DF2": -3.27, "optB88-vdW": -3.26, "spread": "0.75 eV (19%)"}, "vibrations": "calculated", "log10_prefactor_per_second_at_250_C": 13.2, "notes_on_the_results": {"doubts": ["By r²SCAN+rVV10 at 250 °C its product mostly falls back, so its rate rests on the assumed further step, and would be higher if that is quicker, as when its parts move apart on the metal or one of them desorbs."]}}, "log10_rate_of_the_fastest_reaction_per_site_per_second": {"r²SCAN+rVV10": [-8.0, -6.3, -5.1], "rev-vdW-DF2": [-7.9, -6.2, -5.1], "optB88-vdW": [-7.4, -5.8, -4.8], "spread": [0.6, 0.5, 0.3]}}, "SiO₂": {"cell": "1.45 nm², 101 atoms before the gas, 1×1 k-points and 540 eV", "whole_molecule": {"held_by": "2 bonds between its Hf and the face's O and 2 hydrogen bonds between its Cl and the face's H", "shortest_distances_Å": {"its Hf to the face's O": 2.32, "its Cl to the face's H": 2.36}, "its_most_stretched_bond": "Hf–Cl, by 6%", "bader_charge_of_the_bound_molecule_e": -0.04, "binding_energy_eV": {"r²SCAN+rVV10": -1.32, "rev-vdW-DF2": -1.03, "optB88-vdW": -1.28, "HSE06-D3(BJ)": -1.36, "ωB97M-V": -1.44, "spread": "0.41 eV (31%)"}, "vibrations": "calculated", "desorption": {"log10_prefactor_per_second_at_250_C": 17.4, "log10_rate_constant_per_second": {"r²SCAN+rVV10": [3.0, 5.7, 7.6], "rev-vdW-DF2": [6.4, 8.5, 9.9], "optB88-vdW": [3.5, 6.2, 8.0], "HSE06-D3(BJ)": [2.5, 5.4, 7.3], "ωB97M-V": [1.6, 4.6, 6.7], "spread": [4.8, 3.9, 3.2]}}}, "fastest_reaction_by_r²SCAN+rVV10_at_250_C": {"equation": "O–H* + HfCl₄ → O–HfCl₃* + HCl", "sort": "exchange of its Cl with the face's O–H", "lengths_at_its_top_Å": {"O–H, parting": 1.39, "H–Cl, forming": 1.43, "Hf–O, forming": 2.1}, "barrier_eV": {"r²SCAN+rVV10": 0.59, "rev-vdW-DF2": 0.57, "optB88-vdW": 0.59, "HSE06-D3(BJ)": 0.63, "ωB97M-V": 0.72, "spread": "0.15 eV (25%)"}, "top_eV": {"r²SCAN+rVV10": -0.73, "rev-vdW-DF2": -0.47, "optB88-vdW": -0.69, "HSE06-D3(BJ)": -0.73, "ωB97M-V": -0.72, "spread": "0.26 eV (36%)"}, "reaction_energy_with_the_by_product_in_the_gas_eV": {"r²SCAN+rVV10": -0.56, "rev-vdW-DF2": -0.43, "optB88-vdW": -0.59, "HSE06-D3(BJ)": -0.66, "ωB97M-V": -0.67, "spread": "0.24 eV (43%)"}, "desorption_barrier_of_the_by_product_eV": {"r²SCAN+rVV10": 0.5, "rev-vdW-DF2": 0.4, "optB88-vdW": 0.49, "HSE06-D3(BJ)": 0.43, "ωB97M-V": 0.49, "spread": "0.10 eV (20%)"}, "vibrations": "calculated", "log10_prefactor_per_second_at_250_C": 12.5}, "log10_rate_of_the_fastest_reaction_per_site_per_second": {"r²SCAN+rVV10": [4.2, 4.1, 4.0], "rev-vdW-DF2": [4.1, 3.7, 3.1], "optB88-vdW": [4.2, 4.1, 4.0], "HSE06-D3(BJ)": [4.2, 4.1, 4.0], "ωB97M-V": [4.1, 4.1, 4.0], "spread": [0.1, 0.4, 0.9]}}}, "inhibitor_on_the_clean_surfaces": {"W₂N(001)": {"cell": "1.46 nm², 96 atoms before the gas, 3×3 k-points and 510 eV", "whole_molecule": {"held_by": "5 bonds between its C and the face's W", "shortest_distances_Å": {"its C to the face's W": 2.22}, "its_most_stretched_bond": "C–C, by 9%", "bader_charge_of_the_bound_molecule_e": -0.98, "binding_energy_eV": {"r²SCAN+rVV10": -3.53, "rev-vdW-DF2": -3.05, "optB88-vdW": -2.98, "spread": "0.55 eV (16%)"}, "vibrations": "calculated", "desorption": {"log10_prefactor_per_second_at_250_C": 19.1, "log10_rate_constant_per_second": {"r²SCAN+rVV10": [-22.9, -14.8, -9.4], "rev-vdW-DF2": [-17.2, -10.3, -5.6], "optB88-vdW": [-16.3, -9.5, -5.0], "spread": [6.6, 5.3, 4.4]}}}, "fastest_reaction_by_r²SCAN+rVV10_at_250_C": {"equation": "aniline → C₆H₆N* + H*, by C–H scission, on the face's metal atoms", "doubts": ["Some of these results are doubtful; see the notes after them."], "sort": "scission of one of its C–H bonds on the face's metal atoms", "lengths_at_its_top_Å": {"C–H, parting": 1.54}, "bader_charge_of_the_gas's_atoms_at_its_end_e": -1.52, "barrier_eV": {"r²SCAN+rVV10": 0.58, "rev-vdW-DF2": 0.57, "optB88-vdW": 0.65, "spread": "0.08 eV (14%)"}, "reaction_energy_eV": {"r²SCAN+rVV10": -3.86, "rev-vdW-DF2": -3.28, "optB88-vdW": -3.18, "spread": "0.68 eV (18%)"}, "vibrations": "calculated", "log10_prefactor_per_second_at_250_C": 12.4, "notes_on_the_results": {"doubts": ["By r²SCAN+rVV10 at 250 °C its H could return within a second, so its rate holds only if that H is carried off.", "Its reaction energy is that of a lower form of the product, to which no way was calculated."]}}, "log10_rate_of_the_fastest_reaction_per_site_per_second": {"r²SCAN+rVV10": [5.4, 5.4, 5.3], "rev-vdW-DF2": [5.4, 5.4, 5.3], "optB88-vdW": [5.2, 5.4, 5.3], "spread": [0.2, 0.0, 0.0]}, "other_reactions": [{"equation": "aniline → NHPh* + H*, by N–H scission, on the face's metal atoms", "r²SCAN+rVV10": {"reaction_energy_eV": -4.02}}]}, "SiO₂": {"cell": "1.45 nm², 101 atoms before the gas, 1×1 k-points and 540 eV", "whole_molecule": {"held_by": "1 hydrogen bond between its N and the face's H", "shortest_distances_Å": {"its N to the face's H": 1.73}, "bader_charge_of_the_bound_molecule_e": 0.11, "binding_energy_eV": {"r²SCAN+rVV10": -1.13, "rev-vdW-DF2": -1.03, "optB88-vdW": -1.3, "HSE06-D3(BJ)": -1.16, "ωB97M-V": -1.17, "spread": "0.27 eV (24%)"}, "vibrations": "calculated", "desorption": {"log10_prefactor_per_second_at_250_C": 17.4, "log10_rate_constant_per_second": {"r²SCAN+rVV10": [5.1, 7.5, 9.0], "rev-vdW-DF2": [6.3, 8.5, 9.9], "optB88-vdW": [3.1, 5.8, 7.7], "HSE06-D3(BJ)": [4.7, 7.2, 8.8], "ωB97M-V": [4.7, 7.1, 8.7], "spread": [3.2, 2.7, 2.2]}}}, "fastest_reaction_by_r²SCAN+rVV10_at_250_C": {"equation": "OH* + aniline → NHPh* + H₂O", "doubts": ["Some of these results are doubtful; see the notes after them."], "sort": "condensation of its N–H with the face's O–H group", "lengths_at_its_top_Å": {"N–H, parting": 1.34, "O–H, parting": 1.34, "Si–N, forming": 1.85, "H–O, forming": 1.18}, "barrier_eV": {"r²SCAN+rVV10": 1.66, "rev-vdW-DF2": 1.54, "optB88-vdW": 1.68, "HSE06-D3(BJ)": 1.67, "ωB97M-V": 1.8, "spread": "0.26 eV (16%)"}, "desorption_barrier_of_the_by_product_eV": {"r²SCAN+rVV10": 0.5, "rev-vdW-DF2": 0.38, "optB88-vdW": 0.46, "HSE06-D3(BJ)": 0.39, "ωB97M-V": 0.47, "spread": "0.12 eV (24%)"}, "vibrations": "calculated", "log10_prefactor_per_second_at_250_C": 11.8, "notes_on_the_results": {"doubts": ["An approximate top stands in for its transition state, so its rate is rough.", "Its top is a saddle that a separate search of ours found, and wasn't converged again here."]}}, "log10_rate_of_the_fastest_reaction_per_site_per_second": {"r²SCAN+rVV10": [-6.4, -4.9, -4.1], "rev-vdW-DF2": [-5.8, -4.7, -4.0], "optB88-vdW": [-6.5, -3.6, -3.0], "HSE06-D3(BJ)": [-6.5, -4.7, -4.0], "ωB97M-V": [-8.1, -5.9, -5.0], "spread": [2.3, 2.3, 2.0]}, "other_reactions": [{"equation": "aniline → NHPh* + H*, by N–H scission, opening one of the face's Si–O bonds", "r²SCAN+rVV10": {"reaction_energy_eV": -0.46}, "notes_on_the_results": {"doubts": ["At 250 °C its product mostly falls back."]}}]}}, "inhibitor_layers": {"W₂N(001)": {"form": "a layer of C₆H₆N from aniline, held by N–W and C–W bonds (aniline → C₆H₆N* + ½ H₂)", "molecules_in_the_cell": 4, "molecules_per_nm2": 2.7, "height_Å": 3.0, "bonds_to_the_face": {"N–W": {"for_each_molecule": 1.2, "mean_Å": 2.16}, "C–W": {"for_each_molecule": 5.5, "mean_Å": 2.38}}, "share_of_the_face_hidden_from_above": 0.94, "widest_opening_from_above_Å": 1.5, "widest_opening_with_one_missing_Å": 4.9}, "SiO₂": {"form": "a layer of C₆H₆N from aniline, held by N–Si bonds, in place of some of the face's OH (aniline + OH* → C₆H₆N* + H₂O)", "molecules_in_the_cell": 5, "molecules_per_nm2": 3.4, "height_Å": 3.9, "bonds_to_the_face": {"N–Si": {"mean_Å": 1.7}}, "hydrogen_bonds": {"the face's O–H to its N": {"for_each_molecule": 0.2, "mean_Å": 1.78}, "its N–H to the face's O": {"for_each_molecule": 0.2, "mean_Å": 2.17}}, "share_of_the_face_hidden_from_above": 0.81, "widest_opening_from_above_Å": 3.2, "widest_opening_with_one_missing_Å": 4.3, "notes_on_the_results": {"doubts": ["By r²SCAN+rVV10 this form wouldn't be taken up in 100 s at 100 Pa and then stay for a second, between 100 and 300 °C, so the layer may not form.", "At 200 °C, with the inhibitor at 100 Pa and what it gives off at 0.1 Pa, this layer's free energy is about 0.4 eV a cell above that of a layer of 1 molecule, by r²SCAN+rVV10 and a lone molecule's thermal terms. So it would fill only with more of the inhibitor, or less of that gas."]}}}, "precursor_on_a_full_layer": {"W₂N(001)": {"cell": "1.46 nm², with 148 atoms in the slab and its layer, 2×2 k-points and a cutoff of 510 eV", "doubts": ["Some of these results are doubtful; see the notes after them."], "not_searched": ["The products of scission of its Hf–Cl bond didn't keep their bonds as DFT relaxed them."], "whole_molecule": {"held_by": "bonding of its Hf to an inhibitor's N", "shortest_distances_Å": {"its Hf to an inhibitor's N": 2.18}, "height_of_its_Hf_above_the_undisturbed_layer's_highest_heavy_atom_Å": 1.6, "bader_charge_of_the_bound_molecule_e": -0.18, "binding_energy_eV": {"r²SCAN+rVV10": -1.08, "rev-vdW-DF2": -0.93, "optB88-vdW": -1.2, "spread": "0.27 eV (25%)"}, "vibrations": "estimated", "desorption": {"log10_prefactor_per_second_at_250_C": 18.6, "log10_rate_constant_per_second": {"r²SCAN+rVV10": [6.5, 8.8, 10.4], "rev-vdW-DF2": [8.2, 10.2, 11.5], "optB88-vdW": [5.0, 7.6, 9.3], "spread": [3.2, 2.6, 2.2]}}}, "fastest_reaction_by_r²SCAN+rVV10_at_250_C": {"equation": "[C₆H₅N]H* + HfCl₄ → [C₆H₅N]HfCl₃* + HCl, where the inhibitor's group is in square brackets", "doubts": ["Some of these results are doubtful; see the notes after them."], "sort": "an attack at the inhibitor's own N–H", "lengths_at_its_top_Å": {"N–H, parting": 2.45, "H–Cl, forming": 1.3, "Hf–N, forming": 1.93}, "barrier_eV": {"r²SCAN+rVV10": 1.53, "rev-vdW-DF2": 1.42, "optB88-vdW": 1.43, "spread": "0.11 eV (7%)"}, "top_eV": {"r²SCAN+rVV10": 0.45, "rev-vdW-DF2": 0.48, "optB88-vdW": 0.22, "spread": "0.26 eV (58%)"}, "reaction_energy_with_the_by_product_in_the_gas_eV": {"r²SCAN+rVV10": 0.8, "rev-vdW-DF2": 0.79, "optB88-vdW": 0.59, "spread": "0.21 eV (26%)"}, "desorption_barrier_of_the_by_product_eV": {"r²SCAN+rVV10": 0.44, "rev-vdW-DF2": 0.42, "optB88-vdW": 0.48, "spread": "0.06 eV (14%)"}, "vibrations": "estimated", "log10_prefactor_per_second_at_250_C": 13.1, "notes_on_the_results": {"doubts": ["Other bonds changed too, or an inhibitor was pushed up, and the energies include that."]}}, "log10_rate_of_the_fastest_reaction_per_site_per_second": {"r²SCAN+rVV10": [-7.4, -6.3, -5.5], "rev-vdW-DF2": [-7.7, -6.5, -5.7], "optB88-vdW": [-4.8, -4.1, -3.6], "spread": [2.9, 2.4, 2.1]}, "notes_on_the_results": {"doubts": ["Other bonds changed too, or an inhibitor was pushed up, and the energies include that."]}}, "SiO₂": "It wasn't calculated, since this layer isn't shown to stay at any of these temperatures, by any of the methods."}, "precursor_on_a_layer_with_one_molecule_missing": {"W₂N(001)": {"cell": "1.46 nm², with 135 atoms in the slab and its layer, 2×2 k-points and a cutoff of 510 eV", "not_searched": ["No further reaction was searched, since in the learned potential the precursor reacts freely with the face itself."], "whole_molecule": {"held_by": "bonding of its Hf to the face's W, bonding of its Cl to the face's W and hydrogen bonding of its Cl to an inhibitor's H", "shortest_distances_Å": {"its Cl to the face's W": 2.49, "its Hf to the face's W": 2.81}, "height_of_its_Hf_above_the_undisturbed_layer's_highest_heavy_atom_Å": -0.7, "bader_charge_of_the_bound_molecule_e": -0.66, "binding_energy_eV": {"r²SCAN+rVV10": -3.08, "rev-vdW-DF2": -2.57, "optB88-vdW": -2.61, "spread": "0.51 eV (17%)"}, "vibrations": "estimated", "desorption": {"log10_prefactor_per_second_at_250_C": 18.6, "log10_rate_constant_per_second": {"r²SCAN+rVV10": [-17.4, -10.5, -5.8], "rev-vdW-DF2": [-11.3, -5.6, -1.7], "optB88-vdW": [-11.8, -5.9, -2.0], "spread": [6.1, 4.9, 4.1]}}}, "fastest_reaction_by_r²SCAN+rVV10_at_250_C": {"equation": "HfCl₄ → HfCl₃* + Cl*", "doubts": ["Some of these results are doubtful; see the notes after them."], "sort": "scission of its Hf–Cl bond", "lengths_at_its_top_Å": {"Hf–Cl, parting": 4.18}, "barrier_eV": {"r²SCAN+rVV10": 0.0, "rev-vdW-DF2": -0.13, "optB88-vdW": -0.13, "spread": "0.13 eV"}, "top_eV": {"r²SCAN+rVV10": -3.08, "rev-vdW-DF2": -2.71, "optB88-vdW": -2.74, "spread": "0.37 eV (12%)"}, "reaction_energy_eV": {"r²SCAN+rVV10": -3.13, "rev-vdW-DF2": -2.77, "optB88-vdW": -2.83, "spread": "0.36 eV (12%)"}, "vibrations": "from the clean face and estimated", "log10_prefactor_per_second_at_250_C": 13.1, "notes_on_the_results": {"doubts": ["By r²SCAN+rVV10 at 250 °C its product mostly falls back, so its rate rests on the assumed further step, and would be higher if that is quicker, as when its parts move apart on the metal or one of them desorbs.", "Its saddle wasn't followed down to the reactants and the products.", "Other bonds changed too, or an inhibitor was pushed up, and the energies include that."]}}, "log10_rate_of_the_fastest_reaction_per_site_per_second": {"r²SCAN+rVV10": [0.8, 0.8, 0.8], "rev-vdW-DF2": [2.6, 2.2, 2.0], "optB88-vdW": [2.9, 2.5, 2.2], "spread": [2.1, 1.7, 1.4]}}, "SiO₂": "It wasn't calculated, since this layer isn't shown to stay at any of these temperatures, by any of the methods."}, "comparison": {"about": "These are calculated steps on ideal slabs, and no forecast of whether or where a film grows, even where the methods agree. A rule that we built on such steps called 22 of 50 published cases of selective deposition rightly (44%), where always saying “no selectivity” gets 25. What follows comes from the same states as the rates above. The precursor's uptake is how often an empty site gains it for at least a second. Where the bound molecule stays that long, every collision is assumed to count, less any that a calculated saddle before that state turns back. Otherwise it's the collisions times the chance of its likeliest reaction that leaves its central atom there. It has a range where a product can fall back or carry that atom off, or where the whole molecule, if it ignored its neighbours, would fill most sites but leaves within a second, as the further step that uses that state up takes a second or no time. Where r²SCAN+rVV10 has a by-product leave within that second, its calculated exit is the further step, and gives no range. By our own criterion the inhibitor stays where a lone molecule takes the layer's form within 100 s at 100 Pa, and then can't return to the gas within a second. A form that loses an H to a metal, or an acidic one to a bare metallic nitride's N or a metal's adsorbed O (whose hop to the metal is assumed), stays instead unless it's over 0.2 eV uphill in free energy, with that H adsorbed or gone as H₂ at 0.1 Pa, and always where we lack the H's energy. The layer is then taken to be complete, unless heat removes one of its molecules, or takes one over the top of a scission on a metal (other than a β hydrogen's), within a second, which may only thin it, and the precursor then has no rate. Nor has it where a form that wouldn't last crosses such a top, or loses one of two fragments other than H, sooner than it returns to the gas. Otherwise, where no form stays the surface is taken to be clean, though a few molecules may still break there, and where only another form does, whose layer wasn't calculated, the precursor has no rate. A layer is full by our own cut-off on what a further molecule gains, and a missing molecule's site is as it was before the inhibitor came. Further bonds, cross-links and reactions of a molecule's leftover ligands are left out, and only a few sorts of loss were searched. A form that has given off a by-product is assumed not to return, though on a hydroxylated oxide it might, by taking a neighbouring OH's proton.", "the_inhibitor's_fate": {"W₂N(001)": {"note": "These leave out its decomposition, which has no calculated rate.", "r²SCAN+rVV10": ["stays unless it decomposes", "stays unless it decomposes", "stays unless it decomposes"], "rev-vdW-DF2": ["stays unless it decomposes", "stays unless it decomposes", "stays unless it decomposes"], "optB88-vdW": ["stays unless it decomposes", "stays unless it decomposes", "stays unless it decomposes"]}, "SiO₂": {"r²SCAN+rVV10": ["reacts too slowly to stay", "reacts too slowly to stay", "reacts too slowly to stay"], "rev-vdW-DF2": ["reacts too slowly to stay", "reacts too slowly to stay", "reacts too slowly to stay"], "optB88-vdW": ["reacts too slowly to stay", "reacts too slowly to stay", "reacts too slowly to stay"], "HSE06-D3(BJ)": ["reacts too slowly to stay", "reacts too slowly to stay", "reacts too slowly to stay"], "ωB97M-V": ["reacts too slowly to stay", "reacts too slowly to stay", "reacts too slowly to stay"]}}, "log10_of_the_precursor's_uptake_on_W₂N(001)_over_that_on_SiO₂": {"without the inhibitor": {"r²SCAN+rVV10": [0.0, 0.0, 0.0], "rev-vdW-DF2": [0.1, 0.4, 1.0], "optB88-vdW": [0.0, 0.0, 0.1], "spread": [0.1, 0.4, 1.0]}}, "at_250_C": {"the inhibitor": "By r²SCAN+rVV10, on W₂N(001) the inhibitor stays unless it decomposes, and on SiO₂ it reacts too slowly to stay. On W₂N(001) the layer's form comes from scission of its N–H bond on the face's metal atoms, but a lone molecule mostly reacts by scission of one of its C–H bonds on the face's metal atoms, from which no way to that form was calculated. On W₂N(001) no rate is given for the layer's loss by heat or H₂O. On SiO₂ the inhibitor would react in about 10^4.9 s, so a longer dose or a slightly lower barrier would leave some of it. On SiO₂ the inhibitor's own barrier is rough, as its top is no saddle.", "without the inhibitor": "By r²SCAN+rVV10, on W₂N(001) the precursor binds by 4.8 eV and stays, and is assumed to be taken up at every collision, which is an upper limit, as any barrier on its way in is left out. On SiO₂ the precursor is taken up by reacting (O–H* + HfCl₄ → O–HfCl₃* + HCl), at about 10^4 s⁻¹. Its calculated uptake is within tenfold on the two by all 3 methods. It's over 1 s⁻¹ on both by all 3 methods."}}, "run_times": {"about": "Measured hours of all the calculations that this pair draws on, most of which other records share. A card is a GPU.", "programs": ["dft", "dft", "PET-MAD-S 1.6.0", "dft-python", "simple-dftd3 1.7"], "r²SCAN+rVV10": {"core_hours": 1884.93}, "rev-vdW-DF2": {"core_hours": 118.48}, "optB88-vdW": {"core_hours": 115.16}, "HSE06-D3(BJ)": {"core_hours": 2.75, "card_hours": 0.1}, "ωB97M-V": {"core_hours": 6.97, "card_hours": 0.2}, "searches, and other runs": {"core_hours": 357.81, "card_hours": 0.18}}}